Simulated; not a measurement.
{"formula": "InAlSe3", "space_group": "P6_1", "property": "relaxed structure and formation energy", "method": {"name": "r²SCAN+rVV10", "program": "dft", "known_error": "On compounds with a large volume per atom in our tests, it missed measured formation enthalpies by 0.06 eV per atom and volumes by 1.7% on average. Its competing phases and elements may have used any of our builds. Put on one zero, their energies agreed within 0.13 meV per atom in nine of ten, but about one magnetic run in fifty ended in another state."}, "notes": ["A learned potential took the relaxation's first steps, and DFT finished it. No distortion of lower symmetry was looked for, except any that an order of spins or orbitals brings, so the crystal may be unstable against one.", "The hull is built from a list of measured and predicted phases of these elements, in the same method. Most of those were relaxed by a learned potential and then loosely by DFT, which in a few left the potential's cell as it was.", "A label such as Se1 counts that element's sites, in the structure's order.", "The formation energy is relative to fcc In, fcc Al and trigonal Se.", "Our list of phases has no other structure of this formula, so none was compared.", "The relaxed crystal is itself among the listed phases, one from the Materials Project.", "The gap in r²SCAN+rVV10 is typically 20 to 30% too narrow, by our tests."], "structure": {"cell": {"a": 7.008, "c": 18.724}, "sites": [["In", "6a", 0.0043, 0.3356, 0], ["Al", "6a", 0.0166, 0.3305, 0.6376], ["Se", "6a", 0.0129, 0.7193, 0.0093], ["Se", "6a", 0.0243, 0.6469, 0.3495], ["Se", "6a", 0.0455, 0.3678, 0.1519]], "relaxed_in": "r²SCAN+rVV10", "before_relaxation": {"source": "a calculated one from the Materials Project", "space_group": "P6_1", "cell": {"a": 7.069, "c": 18.844}, "sites": [["In", "6a", 0.0059, 0.337, 0], ["Al", "6a", 0.0172, 0.3295, 0.6372], ["Se", "6a", 0.0094, 0.7166, 0.0094], ["Se", "6a", 0.0233, 0.6519, 0.35], ["Se", "6a", 0.0419, 0.3695, 0.1513]]}}, "values": {"formation_energy_eV_per_atom": -0.848, "energy_above_hull_meV_per_atom": 0, "cohesive_energy_eV_per_atom": 3.75, "band_gap_eV": 2.14, "gap_is_direct": false, "least_direct_gap_eV": 2.26, "density_g_per_cm3": 4.74, "volume_Å3_per_atom": 26.55, "magnetic_order": "none", "dimensions_of_bonding": 3, "is_polar": true, "nearest_neighbours_Å": {"Al–Se": 2.37, "In–Se": 2.61}, "neighbours": {"In": "5 Se at 2.61 to 2.86 Å [InSe₅ trigonal bipyramid]", "Al": "4 Se at 2.37 to 2.42 Å [AlSe₄ tetrahedron, angles 100 to 117°]", "Se1": "2 Al at 2.41 and 2.42 Å (106° apart) and 1 In at 2.67 Å", "Se2": "1 Al at 2.37 Å and 2 In at 2.62 and 2.83 Å", "Se3": "1 Al at 2.38 Å and 2 In at 2.61 and 2.86 Å"}, "shortest_distances_of_other_pairs_Å": {"In–Al": 3.53, "Al–Al": 3.85, "In–In": 3.9}, "lowest_mixture_of_other_formulas": [{"formula": "Al2Se3", "space_group": "Pnma", "share_of_atoms": 0.5, "formation_energy_eV_per_atom": -0.996, "structure_is_by_analogy": true}, {"formula": "In2Se3", "space_group": "I4_1/amd", "share_of_atoms": 0.5, "formation_energy_eV_per_atom": -0.674, "structure_is_by_analogy": true}], "energy_above_that_mixture_meV_per_atom": -13}, "notes_on_the_results": {"notes": ["Through its 5 Se, In shares edges with 2 In and 1 Al, and corners with 4 Al. Through its 4 Se, Al shares an edge with 1 In, and corners with 4 In and 2 Al (Al–Se–Al 106°).", "The Al₂Se₃ in the mixture lies 5 meV per atom below a measured form, which is in space group Cc (COD 2310488).", "No moments survive from a start with parallel spins.", "The band gap is indirect, from a point near k = (0.11, 0.06, 0.33) to K. The least direct gap lies at Γ. Here k is in the reciprocal axes of the conventional cell."]}, "run_times": {"relaxation_and_ground_state": ["The learned potential PET-MAD, first guess at the structure, which DFT may not use (30 atoms): 16 s on 4 vCPUs (AMD EPYC).", "r²SCAN+rVV10 single point, 2 runs (30 atoms): 45 s (54 k-points) and 68 s (32 k-points, spin-polarised) on 4 vCPUs (AMD EPYC).", "r²SCAN+rVV10 relaxation (30 atoms, 32 k-points, 6 steps): 37 s on 16 vCPUs (AMD EPYC).", "r²SCAN+rVV10 single point with band energies, 2 runs (30 atoms, 32 k-points): 32 s (bands at 37 k-points) and 37 s (bands at 32 k-points) on 16 vCPUs (AMD EPYC).", "Together these used 37 vCPU-minutes."]}}